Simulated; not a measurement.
{"formula": "ZrZn7", "space_group": "P4/mmm", "property": "optical response and colour of a metal", "method": {"name": "r²SCAN", "program": "dft", "known_error": "In our tests on 21 metals, its reflectance near 633 nm missed the measured one by 4 percentage points in the median, but by 19 to 28 in copper, TiN and AuAl₂, and in an earlier test by 38 in VN."}, "notes": ["The spectrum is that of independent particles, without local fields or spin–orbit coupling. The free electrons' damping isn't calculated, but taken as 0.1 eV. The transitions between bands are smeared by 0.1 eV, and their lifetimes, which would smooth peaks and dips, are left out.", "A reflectance is a flat surface's at normal incidence, and the colour is that of its mirror reflection in daylight. They and ε are means over polarisations. The film is free-standing and has that mean ε, and the sunlight is AM1.5G. The sphere is far smaller than the wavelength, and a value for a range is a mean over photon energy. The dip is the lowest clear local minimum from 390 to 750 nm, and its place is only rough.", "The lowest plasmon is taken as the first energy at which ε₁ rises through zero with an ε₂ under 2, or under 5 if that zero is sharp. The strongest peak of energy loss can lie far higher. Over 8 eV ε₁ often grazes zero, so the plasmon can be many eV wide, and another zero could have counted. Its energy hasn't been tested against measurement."], "values": {"unscreened_plasma_energy_of_free_electrons_eV": 5.64, "least_unscreened_plasma_energy_over_polarisations_eV": 4.74, "polarisation_of_plasmon_and_onset": "across c", "lowest_plasmon_eV": 13.93, "interband_onset_eV": null, "reflectance_percent": {"450 nm": 65, "550 nm": 59, "633 nm": 63, "650 nm": 63}, "permittivity_at_633_nm": {"ε1": -2.8, "ε2": 37}, "dip_in_reflectance": {"wavelength_nm": 570, "reflectance_percent": 59}, "interband_ε2": {"0.5 eV": 31, "0.75 eV": 24, "1 eV": 22, "1.25 eV": 26, "1.5 eV": 28, "2 eV": 35, "3 eV": 21, "5 eV": 8.1}, "plasmonic_quality_−ε1/ε2_at_633_nm": 0.07, "colour_CIELAB": {"L*": 82, "a*": 3, "b*": -4, "C*": 5}, "sunlight_absorbed_by_an_opaque_piece_percent": 37, "daylight_through_a_10_nm_film_percent": 13, "width_of_hyperbolic_range_eV": 0.0, "absorption_of_a_small_sphere_in_water_um2_per_um3": {"400 to 700 nm": 8.9, "700 to 1350 nm": 4.4}, "mean_interband_ε2_from_800_to_2500_nm": 25}, "structure": {"cell": {"a": 4.2, "c": 6.89}, "sites": [["Zr", "1a", 0, 0, 0], ["Zn", "1b", 0, 0, 0.5], ["Zn", "1c", 0.5, 0.5, 0], ["Zn", "1d", 0.5, 0.5, 0.5], ["Zn", "4i", 0, 0.5, 0.2672]], "relaxed_in": "r²SCAN", "starting_structure": "a calculated one from the Alexandria database"}, "ground_state": {"method": "r²SCAN", "program": "dft", "energy_above_hull_meV_per_atom": 88, "magnetic_order": "none"}, "notes_on_the_results": {"notes": ["The free electrons' plasma energy is 5.64 eV (6.0 across c and 4.7 along c). The plasmon is given for light polarised across c, where the crystal conducts best. That polarisation's ε₁ first rises through zero at 1.18 eV, but with an ε₂ of 22 that is too damped to count as a plasmon. The lowest zero that is sharp, or has little loss, is the plasmon at 13.93 eV.", "Up to 8 eV, the mean ε₂ of the transitions between bands has a local peak of 40 at 1.8 eV. For light polarised across c, the ε₂ of the transitions between bands is already over 1 at 0.3 eV, the lowest energy that is looked at, so no onset is given. A clear window, in which it stays under 1 just above the plasmon, is looked for only where the plasmon lies under 5 eV.", "At 633 nm, by axis, ε is −2.9 + 24i across c and −2.7 + 64i along c. Depending on the polarisation, it reflects 59% across c and 71% along c, a contrast of 12 points.", "The absorption of a small sphere of it in water has no strong, clear peak between 0.5 and 5 eV, but rises to 46 μm² per μm³ by 5 eV. The sphere's plasmon needs ε₁ near −3.5 and a small ε₂.", "From 2.06 eV to 2.77 eV, ε₁ is negative for one polarisation and positive for another, and that is the widest of several such stretches. But to count as hyperbolic it has to be larger in size than ε₂ in both, and no such range is 0.05 eV wide. Within that stretch it comes nearest at 2.24 eV, where ε is 5.0 + 22i across c and −18 + 41i along c."]}, "run_times": {"this_property": ["r²SCAN single point with independent-particle optics (8 atoms, 512 k-points, 93 bands, k·p interpolation between the k-points): 37 s on 4 vCPUs (AMD EPYC)."]}}